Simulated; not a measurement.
{"formula": "CeCrP2N6", "space_group": "C2/c", "property": "Bader charges", "method": {"name": "r²SCAN, with Bader's analysis of the density", "program": "our DFT code", "known_error": "In our tests on over 100 crystals, our DFT code's and VASP's mean charges of an element differed by 0.01 e in the median, and by about 0.3 e at most, in perchlorates, where our DFT code's match a calculation with all the electrons."}, "notes": ["Sites are numbered by element in the order of the structure's list, and are given only where an element's atoms differ by 0.05 e or more.", "A Bader charge is not an oxidation state: in a salt it's usually smaller, and in an alloy it also counts how the atoms share the space.", "Our own script averages the atoms' charges, and gives any maximum of the density on a bond between two like atoms of a non-metal or metalloid to those atoms.", "Electrons between the atoms, as in an electride, count as an atom's unless the density has a maximum there.", "The remaining notes are on the crystal's structure and ground state.", "r²SCAN leaves the 4f electron of trivalent Ce at the Fermi level, which can make an insulator a metal. A partly filled 4f shell has several states in r²SCAN, and a calculation can end in one that is up to 0.1 eV per atom above the lowest.", "r²SCAN can give a metal moments that are too large, or that the real one lacks, and can choose the wrong order."], "values": {"mean_charges_e": {"Ce": 2.2, "Cr": 1.84, "P": 3.6, "N": -1.87}, "charges_of_unlike_sites_e": {"N1": -1.75, "N2": -1.78, "N3": -2.09}, "mean_basin_volumes_Å3": {"Ce": 15.5, "Cr": 7.4, "P": 3.4, "N": 12.7}}, "structure": {"cell": {"a": 9.586, "b": 8.792, "c": 5.245, "beta": 106.21}, "sites": [["Ce", "4e", 0, 0.1956, 0.25], ["Cr", "4e", 0, 0.5938, 0.25], ["P", "8f", 0.2116, 0.0897, 0.7784], ["N", "8f", 0.1115, 0.4205, 0.131], ["N", "8f", 0.1376, 0.2521, 0.6862], ["N", "8f", 0.1469, 0.0183, 0.011]], "relaxed_in": "r²SCAN", "starting_structure": "a calculated one from the Alexandria database"}, "ground_state": {"method": "r²SCAN", "program": "our DFT code", "energy_above_hull_meV_per_atom": 79, "magnetic_order": "ferromagnetic"}, "run_times": {"this_property": ["Our DFT code, r²SCAN single point with Bader charges (20 atoms, 448 k-points, spin-polarised): 2.2 min on 16 vCPUs (Intel Xeon)."]}}